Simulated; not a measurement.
{"formula": "Y3Ag4SnS8", "space_group": "R-3m", "property": "orbital make-up of the electronic states", "method": {"name": "r²SCAN, with Löwdin's projections of the states", "program": "our DFT code", "known_error": "In our tests on 61 crystals, our DFT code and VASP agreed within 0.05 eV on a centre and 1 point on a share nine times in ten, but another choice of orbitals often changes a share by 10 to 60% of itself, and typically moves a centre by 0.1 eV, or by 0.3 for an early metal's d and 0.7 for a metal's p."}, "notes": ["Our DFT code projects the states on free atoms' orbitals, made orthogonal by Löwdin's method, and our own script averages over energy, so counts and shares are approximate.", "A shell's centre is the mean energy of the middle 80% of its filled states, over all its element's atoms, and its marks are the means around their 10% and 90% points. Its count includes its share of the bonds, so a formally empty shell has one too.", "Energies are from the Fermi level, and states are counted down to −12 eV, or −17 for Y 4d, Sn 5s, Sn 5p and S 3p. A shell may have gaps between its marks, so its centre is a mean and needn't be a level. Weight in a distant band can pull a mark far out, and the centre too.", "Densities of states are of both spins, and are converged to about 5%, except beside narrow peaks and in dips. Those at the Fermi level are averaged over about 0.1 eV, so beside a steep edge they take in its tail.", "The rest of the states lies in shells that aren't named, such as most elements' outer s, or in no orbital, as between the atoms. Most metals' empty p shells aren't projected on, so their neighbours' counts and shares take in part of that weight.", "The d shell of Y is wide enough to take in part of the neighbours' states, so its weight in the filled states and at the Fermi level can be too high.", "These states are calculated without spin–orbit coupling, which would split Sn 5p."], "structure": {"cell": {"a": 7.967, "c": 18.53}, "sites": [["Ag", "3a", 0, 0, 0], ["Ag", "9e", 0.5, 0, 0], ["Y", "9d", 0.5, 0, 0.5], ["Sn", "3b", 0, 0, 0.5], ["S", "6c", 0, 0, 0.2466], ["S", "18h", 0.1655, 0.8345, 0.581]], "relaxed_in": "r²SCAN", "starting_structure": "a calculated one from the Alexandria database"}, "values": {"filled_shells": {"Ag 4d": {"electrons_per_atom": 9.9, "centre_eV": -3.59, "lower_mark_eV": -4.7, "upper_mark_eV": -1.9}, "Y 4d": {"electrons_per_atom": 1.8, "centre_eV": null, "lower_mark_eV": null, "upper_mark_eV": -1.6}, "Sn 5s": {"electrons_per_atom": 1.6, "centre_eV": -6.4, "lower_mark_eV": -11.6, "upper_mark_eV": -0.7}, "Sn 5p": {"electrons_per_atom": 1.8, "centre_eV": null, "lower_mark_eV": null, "upper_mark_eV": -2.1}, "S 3p": {"electrons_per_atom": 4.8, "centre_eV": -3.35, "lower_mark_eV": -5.1, "upper_mark_eV": -1.3}}, "states_at_the_fermi_level_per_eV_per_atom": 0.092, "mean_states_per_eV_per_atom_in_ranges_from_the_fermi_level": {"−1.5 to 0 eV": 0.42, "−0.3 to 0 eV": 0.084, "0 to 0.3 eV": 0.097, "0 to 1.5 eV": 0.042}, "shares_at_the_fermi_level_percent": {"S 3p": 44, "Sn 5s": 27, "Y 4d": 12, "Ag 4d": 7, "Sn 5p": 3, "the rest": 7}, "states_at_the_fermi_level_per_eV_per_atom_of_its_element": {"Ag 4d": 0.024, "Y 4d": 0.061, "Sn 5s": 0.4, "Sn 5p": 0.039, "S 3p": 0.081}}, "ground_state": {"method": "r²SCAN", "program": "our DFT code", "energy_above_hull_meV_per_atom": 43, "magnetic_order": "none"}, "notes_on_the_results": {"notes": ["Part of Y 4d lies far down, among the s bands, which pull its lower mark down to −13.0 eV, and can pull its centre too, which comes out at −4.62 eV, so neither is given as a value.", "Part of Sn 5p lies far down, among the s bands, which pull its lower mark down to −13.2 eV, and can pull its centre too, which comes out at −6.11 eV, so neither is given as a value.", "Within 1.5 eV of the Fermi level the density of states, per eV and atom and averaged over about 0.1 eV, is highest (1.13) at −1.35 eV. It stays above half of that from −1.88 to −0.98 eV, which reaches beyond those 1.5 eV. Within 1.5 eV of the Fermi level it is lowest (0.000) at +1.20 eV.", "The remaining notes are on the crystal's structure and ground state.", "The ground state's Fermi level lies about 0.7 eV below a gap of about 1.0 eV, with 1 hole between them for every 16 atoms."]}, "run_times": {"this_property": ["Our DFT code, r²SCAN single point with density of states (16 atoms, 6×6×6 k-mesh, 10×10×10 k-mesh for the density of states): 46 s on 16 vCPUs (Intel Xeon)."]}}